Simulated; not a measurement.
{"formula": "YV2Ru2", "space_group": "I4/mmm", "property": "orbital make-up of the electronic states", "method": {"name": "r²SCAN, with Löwdin's projections of the states", "program": "our DFT code", "known_error": "In our tests on 61 crystals, our DFT code and VASP agreed within 0.05 eV on a centre and 1 point on a share nine times in ten, but another choice of orbitals often changes a share by 10 to 60% of itself, and typically moves a centre by 0.1 eV, or by 0.3 for an early metal's d and 0.7 for a metal's p."}, "notes": ["Our DFT code projects the states on free atoms' orbitals, made orthogonal by Löwdin's method, and our own script averages over energy, so counts and shares are approximate.", "A shell's centre is the mean energy of the middle 80% of its filled states, over all its element's atoms, and its marks are the means around their 10% and 90% points. Its count includes its share of the bonds, so a formally empty shell has one too.", "Energies are from the Fermi level, and states are counted down to −12 eV, or −17 for Y 4d and V 3d. A shell may have gaps between its marks, so its centre is a mean and needn't be a level. Weight in a distant band can pull a mark far out, and the centre too.", "Densities of states are of both spins, and are converged to about 5%, except beside narrow peaks and in dips. Those at the Fermi level are averaged over about 0.1 eV, so beside a steep edge they take in its tail.", "The rest of the states lies in shells that aren't named, such as most elements' outer s, or in no orbital, as between the atoms. Most metals' empty p shells aren't projected on, so their neighbours' counts and shares take in part of that weight.", "The d shell of Y is wide enough to take in part of the neighbours' states, so its weight in the filled states and at the Fermi level can be too high."], "caution": "The crystal's structure or ground state is in some doubt; see the notes after the results.", "values": {"filled_shells": {"Y 4d": {"electrons_per_atom": 2.0, "centre_eV": -2.19, "lower_mark_eV": -3.9, "upper_mark_eV": -0.2}, "V 3d": {"electrons_per_atom": 3.8, "centre_eV": -2.02, "lower_mark_eV": -3.7, "upper_mark_eV": -0.3}, "Ru 4d": {"electrons_per_atom": 7.4, "centre_eV": -2.8, "lower_mark_eV": -3.9, "upper_mark_eV": -1.4}}, "states_at_the_fermi_level_per_eV_per_atom": 0.72, "mean_states_per_eV_per_atom_in_ranges_from_the_fermi_level": {"−1.5 to 0 eV": 0.81, "−0.3 to 0 eV": 1.04, "0 to 0.3 eV": 0.68, "0 to 1.5 eV": 1.02}, "shares_at_the_fermi_level_percent": {"V 3d": 51, "Ru 4d": 18, "Y 4d": 17, "the rest": 14}, "states_at_the_fermi_level_per_eV_per_atom_of_its_element": {"Y 4d": 0.61, "V 3d": 0.92, "Ru 4d": 0.33}}, "structure": {"cell": {"a": 4.129, "c": 10.312}, "sites": [["Y", "2a", 0, 0, 0], ["V", "4d", 0, 0.5, 0.25], ["Ru", "4e", 0, 0, 0.3746]], "relaxed_in": "r²SCAN", "starting_structure": "a calculated one from the Alexandria database"}, "ground_state": {"method": "r²SCAN", "program": "our DFT code", "energy_above_hull_meV_per_atom": 74, "magnetic_order": "antiferromagnetic", "kind_of_order_is_decided_in_this_method": false}, "notes_on_the_results": {"notes": ["Within 1.5 eV of the Fermi level the density of states, per eV and atom and averaged over about 0.1 eV, is highest (1.69) at the upper end of that range. Within 1.5 eV of the Fermi level it is lowest (0.55) at +0.70 eV.", "The remaining notes are on the crystal's structure and ground state.", "The magnetic order is undecided, since the lowest states are too close to rank with confidence. DFT often gives a metal weak moments that the real one lacks, so this one's may not be real."]}, "run_times": {"this_property": ["Our DFT code, r²SCAN single point with density of states (5 atoms, 9×9×9 k-mesh, 17×17×17 k-mesh for the density of states, spin-polarised): 39 s on 16 vCPUs (Intel Xeon)."]}}